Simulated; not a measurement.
{"formula": "BaTi(BO3)2", "space_group": "R-3", "property": "Seebeck coefficient against doping and temperature", "of": {"carriers": "electrons"}, "method": {"name": "Boltzmann equation at a constant relaxation time, on r²SCAN's bands with spin–orbit coupling", "program": "The DFT code and BoltzTraP2 26.3.1"}, "notes": ["BoltzTraP2 interpolated the bands from 73 k-points that symmetry leaves distinct, and misses further points near the edges by about 1 meV.", "Each mass is that of one parabolic band with as many electrons and the same conductivity or Seebeck coefficient.", "While one sign of carrier conducts, the coefficient depends on how the relaxation time changes with energy, and not on its length. The second set of values has scattering in proportion to the density of states, which in doped crystals missed measurements by more, nearly always falling short, and sometimes had the wrong sign.", "Doping only moves the Fermi level in the static crystal's bands, which is crude at 10²¹ per cm³. Phonon drag and polarons are left out, and whether the crystal can be so doped or so heated isn't calculated.", "The remaining notes are on the crystal's structure and ground state.", "The gap in r²SCAN is typically 20 to 30% too narrow, by our tests."], "caution": "Some of these results are doubtful; see the notes after them.", "values": {"net_doping_per_cm3": [1e+18, 1e+19, 1e+20, 1e+21], "seebeck_coefficient_microvolt_per_K": {"300 K": [-660, -462, -265, -80], "600 K": [-730, -532, -334, -146], "900 K": [-784, -586, -388, -199]}, "seebeck_coefficient_with_scattering_by_density_of_states_microvolt_per_K": {"300 K": [-635, -437, -242, -58], "600 K": [-695, -497, -298, -101], "900 K": [-734, -536, -338, -141]}, "seebeck_coefficient_by_axis_microvolt_per_K": {"a": {"300 K": [-661, -462, -265, -80], "600 K": [-730, -531, -334, -145], "900 K": [-784, -585, -388, -198]}, "c": {"300 K": [-625, -427, -232, -90], "600 K": [-766, -569, -375, -223], "900 K": [-885, -687, -491, -312]}}, "conductivity_over_relaxation_time_1e18_per_ohm_m_s": {"300 K": [0.011, 0.11, 1.1, 9.0], "600 K": [0.0086, 0.086, 0.85, 7.4], "900 K": [0.0066, 0.066, 0.65, 5.9]}, "conductivity_over_relaxation_time_by_axis_1e18_per_ohm_m_s": {"a": {"300 K": [0.016, 0.16, 1.6, 13], "600 K": [0.013, 0.13, 1.3, 11], "900 K": [0.0098, 0.098, 0.97, 8.7]}, "c": {"300 K": [0.00024, 0.0024, 0.022, 0.14], "600 K": [0.00018, 0.0018, 0.018, 0.17], "900 K": [0.00019, 0.0019, 0.019, 0.2]}}, "fermi_level_above_the_conduction_band_bottom_eV": {"300 K": [-0.14, -0.08, -0.02, 0.08], "600 K": [-0.33, -0.21, -0.09, 0.05], "900 K": [-0.55, -0.37, -0.19, 0.0]}, "conductivity_mass_in_electron_masses": {"300 K": [2.6, 2.6, 2.7, 3.1], "600 K": [3.3, 3.3, 3.3, 3.8], "900 K": [4.3, 4.3, 4.3, 4.8]}, "seebeck_mass_in_electron_masses": {"300 K": [3.6, 3.6, 3.6, 2.8], "600 K": [3.1, 3.1, 3.1, 2.9], "900 K": [3.2, 3.2, 3.2, 3.2]}, "highest_power_factor_over_relaxation_time_1e10_W_per_m_K2_s": {"300 K": 9.1, "600 K": 16, "900 K": 23}, "doping_at_that_power_factor_per_cm3": {"300 K": 3e+20, "600 K": 7e+20, "900 K": 1e+21}, "seebeck_coefficient_at_that_power_factor_microvolt_per_K": {"300 K": -174, "600 K": -175, "900 K": -199}, "gap_of_these_bands_eV": 2.91}, "structure": {"cell": {"a": 5.039, "c": 16.418}, "sites": [["Ba", "3a", 0, 0, 0], ["Ti", "3b", 0, 0, 0.5], ["B", "6c", 0, 0, 0.2339], ["O", "18f", 0.0239, 0.4671, 0.9035]], "relaxed_in": "r²SCAN", "starting_structure": "a measured one from the Crystallography Open Database"}, "ground_state": {"method": "r²SCAN", "program": "dft", "energy_above_hull_meV_per_atom": 0, "magnetic_order": "none"}, "notes_on_the_results": {"notes": ["The bands have a gap of 2.91 eV, against a gap of 2.91 eV without spin–orbit coupling.", "Within 0.3 eV of their bottom, the conduction bands have minima at Γ (one valley) and at Γ (one valley, 0.29 eV higher).", "The values without an axis are for grains of all orientations side by side. It can conduct under 5% as well along c as it does at best, so the coefficient there is of little use.", "The highest power factor is sought among the dopings of 10¹⁷ to 10²¹ per cm³ that give the coefficient the carriers' own sign, and leave the Fermi level within 0.5 eV of the gap. At 900 K it is still rising at one of those limits."], "on_the_method": {"known_error": "In our only tests with gaps over 1 eV in r²SCAN, on three oxides and TiCoSb, whose gaps reach 2.2 eV, it fell short of all 14 measured coefficients, typically by a third."}}, "run_times": {"this_property": ["r²SCAN+SOC single point with band energies, 2 runs (10 atoms, 81 k-points): 10 s (bands at 31 k-points) and 13 s (bands at 70 k-points) on 16 vCPUs (AMD EPYC).", "BoltzTraP2, band interpolation and Boltzmann transport (10 atoms, 9 bands, 73 irreducible k-points): 6 s on 4 vCPUs (Intel Xeon).", "BoltzTraP2, band interpolation and search for valleys (10 atoms, 9 bands, 73 irreducible k-points): 2 s on 4 vCPUs (Intel Xeon).", "Together these used 6.7 vCPU-minutes."]}}